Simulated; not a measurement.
{"formula": "BiAsO4", "space_group": "P2_1/c", "property": "point defect", "of": {"defect": "F on O's site", "site": ["O", "4e", 0.1629, 0.5035, 0.2372]}, "method": {"name": "r²SCAN supercell at one k-point, searched from several starting structures in PBEsol, corrected for its size, and set against HSE06's band edges", "program": "VASP 6.6.1, with our DFT code for the band edges and the permittivity, and pydefect 0.10.1 for the correction"}, "notes": ["Only the nearest neighbours are listed, so longer bonds may be left out. In such a compound of Bi, HSE06's gap may be too wide as well as too narrow, and the levels' depths err with it. The edges' error also passes into the formation energies of charged states, and of those with a shallow or localised carrier.", "The remaining notes are on the crystal's structure and ground state.", "With spin–orbit coupling a gap in r²SCAN is usually too narrow, so it needn't be nearer the real one than the gap without."], "caution": "Some of these results are doubtful; see the notes after them.", "values": {"host_band_gap_eV": 4.82, "stable_charges": [1, -1], "transition_levels": [{"charges": "+1/-1", "above_valence_band_eV": 2.69, "below_conduction_band_eV": 2.12}], "formation_energy_with_fermi_level_at_valence_band_top_eV": {"+1": -1.81, "0": 1.49, "-1": 3.58}, "formation_energy_with_fermi_level_in_mid_gap_eV": 0.6, "growth_for_these_energies": {"favours_the_defect": "most", "chemical_potentials_from_elements_at_0_K_eV": {"F": -3.13, "O": -1.74}, "in_equilibrium_with": ["solid As₂O₃ from the Materials Project", "solid Bi₂OF₄ from the Materials Project"]}}, "structure": {"cell": {"a": 6.744, "b": 7.206, "c": 8.301, "beta": 126.66}, "sites": [["Bi", "4e", 0.1971, 0.1323, 0.2824], ["As", "4e", 0.3137, 0.6636, 0.202], ["O", "4e", 0.1347, 0.6433, 0.6124], ["O", "4e", 0.1629, 0.5035, 0.2372], ["O", "4e", 0.3599, 0.6018, 0.0267], ["O", "4e", 0.3878, 0.2076, 0.1084]], "relaxed_in": "r²SCAN", "starting_structure": "a measured one from the Crystallography Open Database"}, "ground_state": {"method": "r²SCAN", "program": "our DFT code", "energy_above_hull_meV_per_atom": 0, "magnetic_order": "none"}, "notes_on_the_results": {"notes": ["Charges from +1 to −1 were calculated, in a supercell of 72 atoms whose images lie 9.9 Å apart. There, at one mean-value k-point, away from Γ, VASP relaxed twelve defect structures with PBEsol, and then, with r²SCAN, the best at each charge that the defect held. A relaxation stops, often at its first step in the second functional, once it is predicted to gain under 4 meV more in the first or 8 meV in the second, and that gain is counted. One that runs out of steps may have up to 50 meV left. The size correction (after Kumagai and Oba) uses a static permittivity of 23 to 73 by axis. Of three sites it is on the one that is lowest at a charge of +1, by 0.01 and 0.02 eV in PBEsol. Its other charges were started only there, and on another site its levels may differ. Of the four sites that O has, only three were calculated.", "Aligned by the mean electrostatic potential, HSE06's valence-band top lies 0.63 eV below r²SCAN's, and its conduction-band bottom 0.27 eV above r²SCAN's, whose gap is 3.92 eV with the supercell's settings. These values leave out spin–orbit coupling, which narrows the ground state's gap by 0.48 eV. Unless it is said below, a deep level stays put while those edges move, so its depth changes by that edge's shift.", "The level (+1/−1) takes more than one electron at once (negative U), and there the charge 0 lies 0.60 eV higher.", "At a charge of +1, it has 1 As at 1.76 Å, where O had 1 As at 1.67 Å. At a charge of −1, it has 2 Bi at 2.30 to 2.37 Å, 3 O at 2.41 to 2.80 Å and 2 As at 2.52 to 2.71 Å, where O had 1 As at 1.67 Å and 1 Bi at 2.51 Å, and lies 0.9 Å off the site.", "F₂ and O₂ are taken as no richer than at 1000 K and 1 bar, and all else is at 0 K. With the Fermi level less than 1.81 eV above the valence-band top, or less than 1.24 eV below the conduction-band bottom, its energy is below zero, so it would form until it had pushed the Fermi level back.", "Another form of this crystal is 1 meV per atom lower, so this one may be unstable to a distortion that this supercell can't hold.", "The remaining notes are on the crystal's structure and ground state.", "Without spin–orbit coupling, a wide gap in r²SCAN of an oxide of Bi is typically within about 10% of the measured edge of absorption."], "on_the_method": {"known_error": "Twenty donors' levels were 0.15 eV from measured ones on average, but the seven deeper than 0.1 eV were 0.4 off and the worst 1.4; formation energies were 0.5 eV off for Schottky and Frenkel pairs, nearly all in halides, and a like calculation of neutral oxygen vacancies was 0.8 eV off."}}, "run_times": {"this_property": ["Our DFT code, r²SCAN single point (24 atoms, 36 k-points): 14 s on 4 vCPUs (AMD EPYC).", "Our DFT code, HSE06 single point with band energies (24 atoms, 20 k-points, bands at 5 k-points): 2.2 min on 16 vCPUs (AMD EPYC).", "Our DFT code, r²SCAN single point with band energies (24 atoms, 60 k-points, bands at 4 k-points): 23 s on 4 vCPUs (AMD EPYC).", "Our DFT code, r²SCAN DFPT Γ-point phonons, permittivity and Born charges with their ground state (24 atoms, 36 k-points, further k-points of its own for the field's response): 76 s on 16 vCPUs (AMD EPYC).", "pydefect, finite-size charge corrections, 11 runs: 2 to 3 s each on 4 vCPUs (AMD EPYC), summing to 26 s.", "Its runs, timed or not, include those on the perfect crystal, and any on an element, but not those behind its hull of competing phases."]}}